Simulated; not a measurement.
{"formula": "AgAlO2", "space_group": "P6_3/mmc", "property": "Seebeck coefficient against doping and temperature", "of": {"carriers": "holes"}, "method": {"name": "Boltzmann equation at a constant relaxation time, on r²SCAN's bands with spin–orbit coupling", "program": "The DFT code and BoltzTraP2 26.3.1", "known_error": "In our only tests with gaps over 1 eV in r²SCAN, on three oxides and TiCoSb, whose gaps reach 2.2 eV, it fell short of all 14 measured coefficients, typically by a third. Our checks add no k-points between the lines that a note describes, so a value can occasionally be off by several times what they show, above all where many bands cross near an edge, as in a supercell."}, "notes": ["Each mass is that of one parabolic band with as many holes and the same conductivity or Seebeck coefficient.", "The values without an axis are for grains of all orientations side by side.", "While one sign of carrier conducts, the coefficient depends on how the relaxation time changes with energy, and not on its length. The second set of values has scattering in proportion to the density of states, which in doped crystals missed measurements by more, nearly always falling short, and sometimes had the wrong sign.", "Doping only moves the Fermi level in the static crystal's bands, which is crude at 10²¹ per cm³. Phonon drag and polarons are left out, and whether the crystal can be so doped or so heated isn't calculated.", "The remaining notes are on the crystal's structure and ground state.", "r²SCAN puts Cu's and Ag's filled d levels too high, so such a compound's gap is typically 0.8 to 1.5 eV too narrow, and can close."], "caution": "Some of these results are doubtful; see the notes after them.", "values": {"net_doping_per_cm3": [1e+18, 1e+19, 1e+20, 1e+21], "seebeck_coefficient_microvolt_per_K": {"300 K": [829, 631, 432, 230], "600 K": [869, 670, 472, 271], "900 K": [888, 690, 492, 291]}, "seebeck_coefficient_with_scattering_by_density_of_states_microvolt_per_K": {"300 K": [861, 662, 464, 263], "600 K": [902, 704, 505, 304], "900 K": [924, 728, 529, 328]}, "seebeck_coefficient_by_axis_microvolt_per_K": {"a": {"300 K": [828, 630, 431, 230], "600 K": [874, 675, 476, 276], "900 K": [897, 698, 500, 299]}, "c": {"300 K": [831, 633, 434, 232], "600 K": [859, 660, 462, 260], "900 K": [870, 671, 472, 271]}}, "conductivity_over_relaxation_time_1e18_per_ohm_m_s": {"300 K": [0.011, 0.11, 1.1, 11], "600 K": [0.012, 0.12, 1.2, 12], "900 K": [0.013, 0.13, 1.3, 13]}, "conductivity_over_relaxation_time_by_axis_1e18_per_ohm_m_s": {"a": {"300 K": [0.011, 0.11, 1.1, 11], "600 K": [0.012, 0.12, 1.2, 13], "900 K": [0.014, 0.14, 1.4, 14]}, "c": {"300 K": [0.011, 0.11, 1.1, 11], "600 K": [0.012, 0.12, 1.2, 12], "900 K": [0.012, 0.12, 1.2, 12]}}, "fermi_level_below_the_valence_band_top_eV": {"300 K": [-0.19, -0.13, -0.07, -0.01], "600 K": [-0.42, -0.3, -0.18, -0.05], "900 K": [-0.65, -0.47, -0.29, -0.11]}, "conductivity_mass_in_electron_masses": {"300 K": [2.6, 2.6, 2.6, 2.5], "600 K": [2.3, 2.3, 2.3, 2.3], "900 K": [2.2, 2.2, 2.2, 2.1]}, "seebeck_mass_in_electron_masses": {"300 K": [13, 13, 13, 12], "600 K": [9.1, 9.1, 9.1, 8.7], "900 K": [7.1, 7.1, 7.1, 6.8]}, "highest_power_factor_over_relaxation_time_1e10_W_per_m_K2_s": {"300 K": 59, "600 K": 92, "900 K": 110}, "doping_at_that_power_factor_per_cm3": {"300 K": 1e+21, "600 K": 1e+21, "900 K": 1e+21}, "seebeck_coefficient_at_that_power_factor_microvolt_per_K": {"300 K": 230, "600 K": 271, "900 K": 291}, "gap_of_these_bands_eV": 1.89}, "structure": {"cell": {"a": 2.88, "c": 12.26}, "sites": [["Ag", "2c", "1/3", "2/3", 0.25], ["Al", "2a", 0, 0, 0], ["O", "4f", "1/3", "2/3", 0.0779]], "relaxed_in": "r²SCAN", "starting_structure": "a measured one from the Crystallography Open Database"}, "ground_state": {"method": "r²SCAN", "program": "dft", "energy_above_hull_meV_per_atom": 0, "magnetic_order": "none"}, "notes_on_the_results": {"notes": ["The bands have a gap of 1.89 eV, against a gap of 1.90 eV without spin–orbit coupling.", "The sums count the calculated bands' states within 1.2 eV of the band edges, with BoltzTraP2's limit on the Fermi function's argument (fd._FD_XMAX) set to 60. For the second set, our script finds the mean squared velocity at each energy in bins of 0.005 meV, on up to eight randomly shifted k-meshes.", "BoltzTraP2 interpolated the bands from 787 k-points that symmetry leaves distinct, and misses further points near the edges by about 1 meV. The crystal's lattice planes lie up to 12.3 Å apart, so each k-point near a band edge was put on a line of 12 across the zone, at right angles to those planes. As a check, the sums were repeated with lines of half as many, and with a Fourier series that is smoother from one line to the next, each time with other random shifts. That changes the given tables of Seebeck coefficients and conductivities by 3% or less, with a coefficient's size taken as at least 86 μV/K and at most 500.", "The highest power factor is sought among the dopings of 10¹⁷ to 10²¹ per cm³ that give the coefficient the carriers' own sign, and leave the Fermi level within 0.5 eV of the gap. At 300, 600 and 900 K it is still rising at one of those limits."]}, "run_times": {"this_property": ["r²SCAN+SOC single point with band energies, 5 runs (8 atoms, 128 k-points): from 11 s (bands at 42 k-points) to 80 s (bands at 223 k-points) on 4 vCPUs, summing to 3.7 min.", "BoltzTraP2, band interpolation and Boltzmann transport, 3 runs (8 atoms, 4 bands): from 15 s to 15 s (both of those: 787 irreducible k-points) on 4 vCPUs (Intel Xeon), summing to 45 s.", "Together these used 18 vCPU-minutes."]}}